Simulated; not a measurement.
{"formula": "EuNi2Si2N", "space_group": "I4/mmm", "property": "plasma frequency and Fermi velocity", "method": {"name": "r²SCAN", "program": "The DFT code and BoltzTraP2 26.3.1", "known_error": "In our tests on 28 metals, its plasma frequencies missed the measured ones by 13% in the median and were mostly too high, most of all in the magnets Fe and FeSn, at 1.7 and 2.6 times the measured."}, "notes": ["BoltzTraP2 interpolated the bands from 1006 irreducible k-points. The sums over the Fermi surface are at 300 K, without spin–orbit coupling. The plasma frequency is Drude's, unscreened. All electrons are taken to have one mean free path λ, which isn't calculated. Correlations that make electrons heavier are left out.", "These are the figures of the magnetic order that is given, and can change much with that order.", "The remaining notes are on the crystal's structure and ground state.", "r²SCAN puts Eu's filled 4f levels too high, which narrows the gap of a compound of divalent Eu or closes it, and its volume can be 5% too small. It also binds trivalent Eu too weakly, by about 0.6 eV for each Eu atom beyond its usual error, in our test against measurement.", "r²SCAN can choose the wrong magnetic order in a metal."], "caution": "The crystal's structure or ground state is in some doubt; see the notes after the results.", "structure": {"cell": {"a": 3.765, "c": 11.88}, "sites": [["Eu", "2a", 0, 0, 0], ["Ni", "4d", 0, 0.5, 0.25], ["Si", "4e", 0, 0, 0.3546], ["N", "2b", 0, 0, 0.5]], "relaxed_in": "r²SCAN", "starting_structure": "a calculated one, made by putting other elements into a structure from the Materials Project or the Crystallography Open Database and relaxing it with the learned potential PET-OMat"}, "values": {"plasma_frequency_eV": 3.39, "rms_fermi_velocity_1e5_m_per_s": 4.13, "resistivity_times_mean_free_path_1e-16_ohm_m2": 18.4, "lowest_plasma_frequency_eV": 2.38, "highest_plasma_frequency_eV": 3.8, "resistivity_times_mean_free_path_along_best_axis_1e-16_ohm_m2": 15.1, "resistivity_times_mean_free_path_along_worst_axis_1e-16_ohm_m2": 33.1}, "ground_state": {"method": "r²SCAN", "program": "dft", "energy_above_hull_meV_per_atom": 6, "magnetic_order": "antiferromagnetic", "kind_of_order_is_decided_in_this_method": false}, "notes_on_the_results": {"notes": ["The plasma frequency is 3.80 eV in the ab plane and 2.38 along c, with a root mean square of 3.39. On their own k-mesh, these sums have 0.36 states per eV and atom at the Fermi level.", "The resistivity times λ is 15.1 × 10⁻¹⁶ Ω m² in the ab plane and 33.1 along c, with a harmonic mean of 18.4.", "The remaining notes are on the crystal's structure and ground state.", "The magnetic order is undecided, since the lowest states are too close to rank with confidence."]}, "run_times": {"this_property": ["r²SCAN single point with band energies, 6 runs (12 atoms, 588 k-points, spin-polarised): from 25 s (bands at 138 k-points) to 85 s (bands at 320 k-points) on 16 vCPUs (Intel Xeon), summing to 5.1 min.", "BoltzTraP2, band interpolation and Boltzmann transport, 3 runs (12 atoms, 18 bands): from 7 s (138 irreducible k-points) to 10 s (1,006 irreducible k-points) on 4 vCPUs (AMD EPYC), summing to 25 s.", "Together these used 84 vCPU-minutes."]}}